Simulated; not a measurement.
{"formula": "Ag2GeTeS2", "space_group": "Imm2", "property": "infrared spectrum", "method": {"name": "r²SCAN+rVV10, from the harmonic vibrations at Γ and the Born charges, with the response to a field in r²SCAN", "program": "dft", "known_error": "In our tests of r²SCAN on 200 measured infrared and Raman lines of 41 crystals, half of the frequencies were within 1.6% and nine in ten within 7%, soft ones worst, but no intensity was compared with a measurement."}, "notes": ["By symmetry, the optical modes are 2A2, seen in Raman spectra alone; and 5A1 + 3B1 + 5B2, seen in both Raman and infrared spectra.", "The lines are at their harmonic, transverse frequencies. Stability away from Γ wasn't calculated. Intensities are areas, averaged over directions and for a mole of the formula as it's written. A relative one has the largest as 100, and is null where symmetry forbids the line. Brackets give the direction of the field that is absorbed. Only the main shares of the kinetic energy are given. A line with no motion named may still stretch bonds.", "The remaining notes are on the crystal's structure and ground state.", "The ground state's two gaps alone don't show whether spin–orbit coupling has inverted the bands.", "r²SCAN+rVV10 puts Cu's and Ag's filled d levels too high, so such a compound's gap is typically 0.6 to 1.1 eV too narrow, and can close."], "caution": "Some of these results are doubtful; see the notes after them.", "values": {"infrared_active_lines": 13, "strongest_line_cm-1": 399, "its_intensity_km_per_mol": 380, "total_intensity_km_per_mol": 1228, "highest_polar_longitudinal_frequency_cm-1": 419, "lines": [{"frequency_cm-1": 25, "symmetry": "A2", "relative_intensity": null, "raman_active": true, "kinetic_energy": "Ag 87%"}, {"frequency_cm-1": 45, "symmetry": "B2 (∥ b)", "relative_intensity": 2, "raman_active": true, "kinetic_energy": "Ag 69%, Ge 16%"}, {"frequency_cm-1": 55, "symmetry": "B1 (∥ a)", "relative_intensity": 0, "raman_active": true, "kinetic_energy": "Ag 41%, Te 39%, Ge 18%"}, {"frequency_cm-1": 59, "symmetry": "A1 (∥ c)", "relative_intensity": 0, "raman_active": true, "kinetic_energy": "Ag 90%"}, {"frequency_cm-1": 98, "symmetry": "A1 (∥ c)", "relative_intensity": 3, "raman_active": true, "kinetic_energy": "Ag 54%, Te 31%"}, {"frequency_cm-1": 103, "symmetry": "B2 (∥ b)", "relative_intensity": 5, "raman_active": true, "kinetic_energy": "Ag 48%, Te 45%"}, {"frequency_cm-1": 147, "symmetry": "B2 (∥ b)", "relative_intensity": 0, "raman_active": true, "kinetic_energy": "Ag 35%, Ge 28%, Te 24%"}, {"frequency_cm-1": 178, "symmetry": "B1 (∥ a)", "relative_intensity": 55, "raman_active": true, "kinetic_energy": "Ge 65%, Te 34%", "motion": "stretches Ge–Te"}, {"frequency_cm-1": 204, "symmetry": "A1 (∥ c)", "relative_intensity": 0, "raman_active": true, "kinetic_energy": "Ge 43%, Te 38%, S 18%", "motion": "stretches Ge–Te"}, {"frequency_cm-1": 211, "symmetry": "B1 (∥ a)", "relative_intensity": 48, "raman_active": true, "kinetic_energy": "S 84%", "motion": "turns GeS₂ groups"}, {"frequency_cm-1": 220, "symmetry": "B2 (∥ b)", "relative_intensity": 13, "raman_active": true, "kinetic_energy": "S 94%", "motion": "turns GeS₂ groups"}, {"frequency_cm-1": 230, "symmetry": "A2", "relative_intensity": null, "raman_active": true, "kinetic_energy": "S 87%", "motion": "turns GeS₂ groups"}, {"frequency_cm-1": 246, "symmetry": "A1 (∥ c)", "relative_intensity": 45, "raman_active": true, "kinetic_energy": "S 82%", "motion": "bends GeS₂ groups"}, {"frequency_cm-1": 376, "symmetry": "A1 (∥ c)", "relative_intensity": 51, "raman_active": true, "kinetic_energy": "S 80%, Ge 20%", "motion": "stretches Ge–S symmetrically"}, {"frequency_cm-1": 399, "symmetry": "B2 (∥ b)", "relative_intensity": 100, "raman_active": true, "kinetic_energy": "S 66%, Ge 34%", "motion": "stretches Ge–S antisymmetrically"}]}, "structure": {"cell": {"a": 4.113, "b": 11.938, "c": 6.065}, "sites": [["Ag", "4d", 0, 0.3204, 0], ["Ge", "2a", 0, 0, 0.0779], ["Te", "2b", 0, 0.5, 0.3006], ["S", "4d", 0, 0.1577, 0.2643]], "relaxed_in": "r²SCAN+rVV10", "starting_structure": "a calculated one, made by putting other elements into a structure from the Materials Project or the Crystallography Open Database and relaxing it with the learned potential PET-OMat"}, "ground_state": {"method": "r²SCAN+rVV10", "program": "dft", "energy_above_hull_meV_per_atom": 37, "magnetic_order": "none"}, "notes_on_the_results": {"notes": ["The Born charges, as means over directions and each element's atoms, are 1.13 for Ag, 2.94 for Ge, −1.40 for Te and −1.90 for S.", "Spin–orbit coupling may invert the bands, and these values, which leave it out, could then be far off."]}, "run_times": {"this_property": ["r²SCAN+rVV10 finite-difference Γ-point phonons with their ground state (6 atoms, 240 k-points): 54 s on 16 vCPUs (AMD EPYC).", "r²SCAN DFPT permittivity and Born charges with their ground state (6 atoms, 240 k-points, further k-points of its own for the field's response): 43 s on 16 vCPUs (AMD EPYC).", "Together these used 26 vCPU-minutes."]}}